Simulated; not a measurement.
{"formula": "TiNiB4", "space_group": "P6/mmm", "property": "orbital make-up of the electronic states", "method": {"name": "r²SCAN, with Löwdin's projections of the states", "program": "our DFT code", "known_error": "In our tests on 61 crystals, our DFT code and VASP agreed within 0.05 eV on a centre and 1 point on a share nine times in ten, but another choice of orbitals often changes a share by 10 to 60% of itself, and typically moves a centre by 0.1 eV, or by 0.3 for an early metal's d and 0.7 for a metal's p."}, "notes": ["Our DFT code projects the states on free atoms' orbitals, made orthogonal by Löwdin's method, and our own script averages over energy, so counts and shares are approximate.", "A shell's centre is the mean energy of the middle 80% of its filled states, over all its element's atoms, and its marks are the means around their 10% and 90% points. Its count includes its share of the bonds, so a formally empty shell has one too.", "Energies are from the Fermi level, and states are counted down to −12 eV, or −17 for Ti 3d and B 2p. A shell may have gaps between its marks, so its centre is a mean and needn't be a level. Weight in a distant band can pull a mark far out, and the centre too.", "Densities of states are of both spins, and are converged to about 5%, except beside narrow peaks and in dips. Those at the Fermi level are averaged over about 0.1 eV, so beside a steep edge they take in its tail.", "The rest of the states lies in shells that aren't named, such as most elements' outer s, or in no orbital, as between the atoms. Most metals' empty p shells aren't projected on, so their neighbours' counts and shares take in part of that weight."], "values": {"filled_shells": {"Ti 3d": {"electrons_per_atom": 2.9, "centre_eV": -3.81, "lower_mark_eV": -8.8, "upper_mark_eV": -1.0}, "Ni 3d": {"electrons_per_atom": 8.7, "centre_eV": -3.0, "lower_mark_eV": -5.6, "upper_mark_eV": -1.3}, "B 2p": {"electrons_per_atom": 2.6, "centre_eV": -5.91, "lower_mark_eV": -10.9, "upper_mark_eV": -2.1}}, "states_at_the_fermi_level_per_eV_per_atom": 0.051, "mean_states_per_eV_per_atom_in_ranges_from_the_fermi_level": {"−1.5 to 0 eV": 0.25, "−0.3 to 0 eV": 0.076, "0 to 0.3 eV": 0.083, "0 to 1.5 eV": 0.34}, "shares_at_the_fermi_level_percent": {"B 2p": 33, "Ni 3d": 31, "Ti 3d": 31, "the rest": 5}, "states_at_the_fermi_level_per_eV_per_atom_of_its_element": {"Ti 3d": 0.095, "Ni 3d": 0.096, "B 2p": 0.025}}, "structure": {"cell": {"a": 3.039, "c": 5.961}, "sites": [["Ti", "1a", 0, 0, 0], ["Ni", "1b", 0, 0, 0.5], ["B", "4h", "1/3", "2/3", 0.2596]], "relaxed_in": "r²SCAN", "starting_structure": "a calculated one from the Open Quantum Materials Database"}, "ground_state": {"method": "r²SCAN", "program": "our DFT code", "energy_above_hull_meV_per_atom": 107, "magnetic_order": "none"}, "notes_on_the_results": {"notes": ["Within 1.5 eV of the Fermi level the density of states, per eV and atom and averaged over about 0.1 eV, is highest (0.56) at the upper end of that range. Within 1.5 eV of the Fermi level it is lowest (0.037) at +0.05 eV."]}, "run_times": {"this_property": ["Our DFT code, r²SCAN single point with density of states (6 atoms, 1,014 k-points, 6,875-point k-mesh for the density of states): 13 s on 4 vCPUs (AMD EPYC)."]}}